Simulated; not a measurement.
{"formula": "K2B10O14(OH)4·H2O", "space_group": "P-1", "property": "electric field gradients and quadrupole couplings", "method": {"name": "r²SCAN", "program": "dft", "known_error": "In our tests on 74 crystals, 83 quadrupole couplings of various elements lay typically 10% from the measured ones, and within 25% four times in five, though small ones can be far off."}, "notes": ["The gradients are for atoms at rest. Vzz is the tensor's principal value of largest size. A coupling is the size of eQVzz/h, for the isotope's tabulated quadrupole moment Q (Stone, IAEA, INDC(NDS)-0833, 2021). A site's number counts its element's sites in the structure's order.", "Our tests had no ²H. Where water or a CH₃, NH₃ or NH₄ group turns, a measured coupling is an average, and can be far smaller.", "The remaining notes are on the crystal's structure and ground state.", "The gap in r²SCAN is typically 20 to 30% too narrow, by our tests."], "structure": {"cell": {"a": 7.57, "b": 9.22, "c": 11.737, "alpha": 99, "beta": 106.55, "gamma": 91.22}, "sites": [["K", "2i", 0.021, 0.4549, 0.2412], ["K", "2i", 0.4331, 0.247, 0.7121], ["H", "2i", 0.056, 0.8058, 0.6046], ["H", "2i", 0.082, 0.9335, 0.788], ["H", "2i", 0.127, 0.3826, 0.4948], ["H", "2i", 0.2245, 0.8131, 0.788], ["H", "2i", 0.2426, 0.1135, 0.1355], ["H", "2i", 0.3607, 0.919, 0.0345], ["B", "2i", 0.0755, 0.8333, 0.4407], ["B", "2i", 0.0846, 0.1464, 0.9744], ["B", "2i", 0.0953, 0.8326, 0.2349], ["B", "2i", 0.1285, 0.6671, 0.0559], ["B", "2i", 0.2738, 0.0154, 0.4083], ["B", "2i", 0.3152, 0.5565, 0.5553], ["B", "2i", 0.3211, 0.4516, 0.0542], ["B", "2i", 0.4575, 0.2444, 0.4047], ["B", "2i", 0.4921, 0.7469, 0.9766], ["B", "2i", 0.4969, 0.6484, 0.767], ["O", "2i", 0.001, 0.738, 0.9773], ["O", "2i", 0.0132, 0.7803, 0.3209], ["O", "2i", 0.0135, 0.7627, 0.5167], ["O", "2i", 0.048, 0.105, 0.8542], ["O", "2i", 0.0989, 0.8361, 0.7466], ["O", "2i", 0.1712, 0.7065, 0.176], ["O", "2i", 0.1967, 0.456, 0.469], ["O", "2i", 0.1975, 0.9571, 0.4867], ["O", "2i", 0.2012, 0.5493, 1.0008], ["O", "2i", 0.2123, 0.0745, 0.0496], ["O", "2i", 0.2451, 0.9475, 0.2936], ["O", "2i", 0.3444, 0.558, 0.6754], ["O", "2i", 0.3723, 0.4518, 0.1737], ["O", "2i", 0.3821, 0.3517, 0.9755], ["O", "2i", 0.3841, 0.1433, 0.4566], ["O", "2i", 0.4061, 0.2514, 0.2856], ["O", "2i", 0.408, 0.6577, 0.5134], ["O", "2i", 0.4227, 0.7392, 0.8559], ["O", "2i", 0.4435, 0.8436, 0.0609]], "relaxed_in": "r²SCAN", "starting_structure": "a measured one from the Crystallography Open Database"}, "values": {"sites": {"K1": {"Vzz_1e21_V_per_m2": 1.75, "asymmetry": 0.68, "isotope": "39K", "quadrupole_coupling_size_MHz": 2.55, "highest_NQR_line_MHz": 1.37}, "K2": {"Vzz_1e21_V_per_m2": -0.89, "asymmetry": 0.27, "isotope": "39K", "quadrupole_coupling_size_MHz": 1.29, "highest_NQR_line_MHz": 0.654}, "H1": {"Vzz_1e21_V_per_m2": 2.57, "asymmetry": 0.07, "isotope": "2H", "quadrupole_coupling_size_MHz": 0.178, "highest_NQR_line_MHz": 0.136}, "H2": {"Vzz_1e21_V_per_m2": 3.31, "asymmetry": 0.13, "isotope": "2H", "quadrupole_coupling_size_MHz": 0.229, "highest_NQR_line_MHz": 0.179}, "H3": {"Vzz_1e21_V_per_m2": 3.17, "asymmetry": 0.08, "isotope": "2H", "quadrupole_coupling_size_MHz": 0.219, "highest_NQR_line_MHz": 0.169}, "H4": {"Vzz_1e21_V_per_m2": 3.29, "asymmetry": 0.13, "isotope": "2H", "quadrupole_coupling_size_MHz": 0.227, "highest_NQR_line_MHz": 0.178}, "H5": {"Vzz_1e21_V_per_m2": 3.72, "asymmetry": 0.07, "isotope": "2H", "quadrupole_coupling_size_MHz": 0.257, "highest_NQR_line_MHz": 0.198}, "H6": {"Vzz_1e21_V_per_m2": 3.68, "asymmetry": 0.05, "isotope": "2H", "quadrupole_coupling_size_MHz": 0.254, "highest_NQR_line_MHz": 0.194}, "B1": {"Vzz_1e21_V_per_m2": 2.55, "asymmetry": 0.25, "Vzz_axis": "at 89° to its shortest bond (to O)", "isotope": "11B", "quadrupole_coupling_size_MHz": 2.51, "highest_NQR_line_MHz": 1.27}, "B2": {"Vzz_1e21_V_per_m2": 2.5, "asymmetry": 0.29, "Vzz_axis": "at 89° to its shortest bond (to O)", "isotope": "11B", "quadrupole_coupling_size_MHz": 2.46, "highest_NQR_line_MHz": 1.24}, "B3": {"Vzz_1e21_V_per_m2": -0.29, "asymmetry": 0.8, "Vzz_axis": "at 45° to its shortest bond (to O)", "isotope": "11B", "quadrupole_coupling_size_MHz": 0.285, "highest_NQR_line_MHz": 0.157}, "B4": {"Vzz_1e21_V_per_m2": 2.56, "asymmetry": 0.17, "Vzz_axis": "at 89° to its shortest bond (to O)", "isotope": "11B", "quadrupole_coupling_size_MHz": 2.51, "highest_NQR_line_MHz": 1.26}, "B5": {"Vzz_1e21_V_per_m2": 2.58, "asymmetry": 0.11, "Vzz_axis": "at 90° to its shortest bond (to O)", "isotope": "11B", "quadrupole_coupling_size_MHz": 2.53, "highest_NQR_line_MHz": 1.27}, "B6": {"Vzz_1e21_V_per_m2": 2.56, "asymmetry": 0.2, "Vzz_axis": "at 89° to its shortest bond (to O)", "isotope": "11B", "quadrupole_coupling_size_MHz": 2.51, "highest_NQR_line_MHz": 1.26}, "B7": {"Vzz_1e21_V_per_m2": 2.56, "asymmetry": 0.14, "Vzz_axis": "at 90° to its shortest bond (to O)", "isotope": "11B", "quadrupole_coupling_size_MHz": 2.52, "highest_NQR_line_MHz": 1.26}, "B8": {"Vzz_1e21_V_per_m2": 2.56, "asymmetry": 0.11, "Vzz_axis": "at 89° to its shortest bond (to O)", "isotope": "11B", "quadrupole_coupling_size_MHz": 2.51, "highest_NQR_line_MHz": 1.26}, "B9": {"Vzz_1e21_V_per_m2": 2.53, "asymmetry": 0.22, "Vzz_axis": "at 89° to its shortest bond (to O)", "isotope": "11B", "quadrupole_coupling_size_MHz": 2.48, "highest_NQR_line_MHz": 1.25}, "B10": {"Vzz_1e21_V_per_m2": -0.3, "asymmetry": 0.6, "Vzz_axis": "at 50° to its shortest bond (to O)", "isotope": "11B", "quadrupole_coupling_size_MHz": 0.294, "highest_NQR_line_MHz": 0.156}, "O1": {"Vzz_1e21_V_per_m2": 7.94, "asymmetry": 0.34, "isotope": "17O", "quadrupole_coupling_size_MHz": 4.92, "highest_NQR_line_MHz": 1.44}, "O2": {"Vzz_1e21_V_per_m2": 8.09, "asymmetry": 0.22, "isotope": "17O", "quadrupole_coupling_size_MHz": 5.01, "highest_NQR_line_MHz": 1.49}, "O3": {"Vzz_1e21_V_per_m2": 9.18, "asymmetry": 0.47, "isotope": "17O", "quadrupole_coupling_size_MHz": 5.68, "highest_NQR_line_MHz": 1.64}, "O4": {"Vzz_1e21_V_per_m2": 8.25, "asymmetry": 0.18, "isotope": "17O", "quadrupole_coupling_size_MHz": 5.11, "highest_NQR_line_MHz": 1.52}, "O5": {"Vzz_1e21_V_per_m2": -12.5, "asymmetry": 0.79, "isotope": "17O", "quadrupole_coupling_size_MHz": 7.72, "highest_NQR_line_MHz": 2.12}, "O6": {"Vzz_1e21_V_per_m2": 8.27, "asymmetry": 0.23, "isotope": "17O", "quadrupole_coupling_size_MHz": 5.12, "highest_NQR_line_MHz": 1.52}, "O7": {"Vzz_1e21_V_per_m2": 10.2, "asymmetry": 0.26, "isotope": "17O", "quadrupole_coupling_size_MHz": 6.3, "highest_NQR_line_MHz": 1.86}, "O8": {"Vzz_1e21_V_per_m2": 7.79, "asymmetry": 0.25, "isotope": "17O", "quadrupole_coupling_size_MHz": 4.82, "highest_NQR_line_MHz": 1.43}, "O9": {"Vzz_1e21_V_per_m2": 8.87, "asymmetry": 0.44, "isotope": "17O", "quadrupole_coupling_size_MHz": 5.49, "highest_NQR_line_MHz": 1.59}, "O10": {"Vzz_1e21_V_per_m2": 11.3, "asymmetry": 0.42, "isotope": "17O", "quadrupole_coupling_size_MHz": 6.98, "highest_NQR_line_MHz": 2.03}, "O11": {"Vzz_1e21_V_per_m2": 8.28, "asymmetry": 0.47, "isotope": "17O", "quadrupole_coupling_size_MHz": 5.12, "highest_NQR_line_MHz": 1.48}, "O12": {"Vzz_1e21_V_per_m2": 8.26, "asymmetry": 0.2, "isotope": "17O", "quadrupole_coupling_size_MHz": 5.11, "highest_NQR_line_MHz": 1.52}, "O13": {"Vzz_1e21_V_per_m2": 8.42, "asymmetry": 0.26, "isotope": "17O", "quadrupole_coupling_size_MHz": 5.21, "highest_NQR_line_MHz": 1.54}, "O14": {"Vzz_1e21_V_per_m2": 7.64, "asymmetry": 0.35, "isotope": "17O", "quadrupole_coupling_size_MHz": 4.73, "highest_NQR_line_MHz": 1.39}, "O15": {"Vzz_1e21_V_per_m2": 9.16, "asymmetry": 0.38, "isotope": "17O", "quadrupole_coupling_size_MHz": 5.67, "highest_NQR_line_MHz": 1.66}, "O16": {"Vzz_1e21_V_per_m2": 8.47, "asymmetry": 0.2, "isotope": "17O", "quadrupole_coupling_size_MHz": 5.24, "highest_NQR_line_MHz": 1.56}, "O17": {"Vzz_1e21_V_per_m2": 7.57, "asymmetry": 0.32, "isotope": "17O", "quadrupole_coupling_size_MHz": 4.69, "highest_NQR_line_MHz": 1.38}, "O18": {"Vzz_1e21_V_per_m2": 8.45, "asymmetry": 0.35, "isotope": "17O", "quadrupole_coupling_size_MHz": 5.23, "highest_NQR_line_MHz": 1.53}, "O19": {"Vzz_1e21_V_per_m2": 11.2, "asymmetry": 0.26, "isotope": "17O", "quadrupole_coupling_size_MHz": 6.96, "highest_NQR_line_MHz": 2.06}}}, "ground_state": {"method": "r²SCAN", "program": "dft", "energy_above_hull_meV_per_atom": 0, "magnetic_order": "none"}, "notes_on_the_results": {"notes": ["By Löwdin's projections, B4's p orbital along the axis of Vzz holds 0.52 electrons, and the two across it 0.61 each on average; B5's p orbital along the axis of Vzz holds 0.51 electrons, and the two across it 0.61 each on average; B7's p orbital along the axis of Vzz holds 0.52 electrons, and the two across it 0.61 each on average. These counts move charge from anions to cations, so they compare only between sites with like neighbours, and to about 0.03 electron. In our tests an imbalance of under 0.2 electron followed the gradient poorly."]}, "run_times": {"this_property": ["r²SCAN single point with electric field gradients (74 atoms, 60 k-points): 32 s on 16 vCPUs (AMD EPYC).", "r²SCAN single point (74 atoms, 60 k-points): 75 s on 16 vCPUs (AMD EPYC).", "Together these used 29 vCPU-minutes."]}}